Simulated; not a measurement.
{"material": "NbPtSi on GaAs(001)", "family": "metallic compounds on III–V and II–VI semiconductors", "design": {"semiconductor": "GaAs", "face": "(001)", "contact": "NbPtSi"}, "name": "NbPtSi on GaAs(001)", "semiconductor": "GaAs", "semiconductor_face": "(001)", "contact": "NbPtSi", "contact_structure": "relaxed from COD 1522281", "contact_space_group": "Pnma", "spin": "none, so any magnetic order is left out", "terminating_element": null, "segregated_element": null, "method": "Periodic cells of alternating semiconductor and contact, each with two interfaces and its own orientation of the contact, which takes the strain. The learned potential PET-MAD chose each cell's endings and arrangement. Our DFT code then relaxed all but the semiconductor's middle in r²SCAN (PAW, 480 eV). A barrier joins r²SCAN's Fermi level to the bulk's HSE06 band edges through the electrostatic potential in that middle, with spin–orbit coupling in the valence edge. It and the interface energy are means of the cell's two interfaces. The interface energy is against the bulk semiconductor and the strained contact, whose strain energy is the learned potential's, at the chemical potentials given, which are in the middle of any range that is left free, and against the pure element for any added atoms. That with no reservoir has each cell at the potentials that favour it least, of those that the two crystals allow. A relaxation has settled once its forces are under 0.12 eV/Å and the next step promises under 0.03 eV, or once they are under 0.35 eV/Å and two steps have gained under 0.03 eV.", "check_against_measurements": {"summary": "This method failed its comparison with measurements on such contacts. Against 47 published barriers of cleanly laid contacts on III–V crystals, nearly all pure metals and two on an antimony-covered face, it was 0.30 eV off (root mean square), and 0.19 eV too low on average. The difference between two contacts on one crystal was 0.22 eV off, which is worse than the 0.17 eV of predicting none, though the difference between two semiconductors under one metal did beat that. These compounds, the ordered alloys and interface energies are unchecked. So these values are this method's, and aren't known to be a real contact's.", "properties": {}}, "notes": ["arsenic's chemical potential is against its layers as r²SCAN relaxed them, which lie much further apart than in grey arsenic", "every interface is clean and at 0 K; the search lets the outer 3 to 4 Å of each crystal mix, which for a reactive metal can take up most or all of the contact, as that may be only 11 Å thick", "the search is short and can miss the lowest arrangement, and the barriers have no image lowering or band bending", "the k-mesh is shifted to leave out the zone's centre, so states at a band's very edge aren't sampled; a negative barrier means that the Fermi level lies in the band, and its size is rough", "VASP supplied the band edges' small steps from the k-mesh to the true extrema, and the spin–orbit shift"], "caution": "Some of these results are doubtful; see the notes after them.", "electron_barrier_eV": 0.74, "hole_barrier_eV": 0.48, "hse06_band_gap_eV": 1.23, "interface_energy_J_per_m2": 1.42, "interface_energy_with_no_reservoir_J_per_m2": 2.04, "values_are": "means over the cells", "cells_without_a_result": 0, "barrier_standard_error_eV": 0.1, "barrier_standard_error_is": "from the 0.14 eV by which such a contact's cells usually scatter", "chemical_potentials_against_the_elements_eV": {"Ga": -0.45, "As": -0.45, "Nb": -0.86, "Pt": -0.86, "Si": -0.86}, "cells": [{"contact_face": "(001)", "contact_strains_percent": [5.0, -7.0], "area_angstrom2": 96.5, "formula": "As55Ga48Nb32Pt36Si36", "electron_barrier_eV": 0.73, "hole_barrier_eV": 0.49, "interface_energy_J_per_m2": 1.5, "rough_electron_barriers_at_the_semiconductors_upper_and_lower_faces_from_the_field_in_its_middle_eV": [0.68, 0.79], "k_mesh": [4, 2, 1], "largest_force_eV_per_angstrom": 0.054, "relaxation_settled": true, "thickest_mixed_layer_angstrom": 0.0, "contact_atoms": 104, "contact_atoms_over_3.6_angstrom_from_the_semiconductors": 82, "structure_from_the_learned_potential": {"lattice_angstrom": [[8.019, 0.0, 0.0], [0.0, 12.029, 0.0], [-1.999, 3.128, 41.327]], "species": ["Nb", "Nb", "Nb", "Nb", "Nb", "Nb", "Nb", "Nb", "Si", "Si", "Si", "Si", "Pt", "Pt", "Pt", "Pt", "Pt", "Pt", "Pt", "Pt", "Si", "Si", "Si", "Si", "As", "As", "As", "As", "As", "As", "Ga", "Ga", "Ga", "Ga", "Ga", "Ga", "As", "As", "As", "As", "As", "As", "Ga", "Ga", "Ga", "Ga", "Ga", "Ga", "As", "As", "As", "As", "As", "As", "Ga", "Ga", "Ga", "Ga", "Ga", "Ga", "As", "As", "As", "As", "As", "As", "Ga", "Ga", "Ga", "Ga", "Ga", "Ga", "As", "As", "As", "As", "As", "As", "Ga", "Ga", "Ga", "Ga", "Ga", "Ga", "As", "As", "As", "As", "As", "As", "Ga", "Ga", "Ga", "Ga", "Ga", "Ga", "As", "As", "As", "As", "As", "As", "Ga", "Ga", "Ga", "Ga", "Ga", "Ga", "As", "As", "As", "As", "As", "As", "Ga", "Ga", "Ga", "Ga", "Ga", "Ga", "As", "As", "As", "As", "As", "As", "As", "Pt", "Pt", "Pt", "Pt", "Si", "Si", "Si", "Si", "Nb", "Nb", "Nb", "Nb", "Nb", "Nb", "Nb", "Nb", "Si", "Si", "Si", "Si", "Pt", "Pt", "Pt", "Pt", "Pt", "Pt", "Pt", "Pt", "Si", "Si", "Si", "Si", "Nb", "Nb", "Nb", "Nb", "Nb", "Nb", "Nb", "Nb", "Si", "Si", "Si", "Si", "Pt", "Pt", "Pt", "Pt", "Pt", "Pt", "Pt", "Pt", "Si", "Si", "Si", "Si", "Nb", "Nb", "Nb", "Nb", "Nb", "Nb", "Nb", "Nb", "Si", "Si", "Si", "Si", "Pt", "Pt", "Pt", "Pt", "Pt", "Pt", "Pt", "Pt", "Si", "Si", "Si", "Si"], "cartesian_positions_angstrom": [[0.005, 6.571, -16.373], [4.015, 6.571, -16.372], [4.015, 0.532, -16.376], [0.005, 0.532, -16.377], [0.004, 9.527, -15.58], [4.014, 9.527, -15.58], [0.005, 3.527, -15.422], [4.014, 3.527, -15.421], [6.021, 11.16, -14.798], [2.011, 11.16, -14.798], [2.011, 5.234, -14.723], [6.021, 5.234, -14.723], [2.009, 1.563, -14.494], [6.019, 1.563, -14.494], [2.009, 7.731, -14.494], [6.018, 7.731, -14.494], [0.005, 5.891, -13.609], [4.015, 5.891, -13.608], [0.004, 11.696, -13.615], [4.014, 11.696, -13.615], [4.015, 2.058, -13.294], [0.005, 2.058, -13.294], [4.016, 8.289, -13.269], [8.026, 8.289, -13.269], [4.011, 10.075, -11.652], [0.001, 10.075, -11.652], [4.009, 5.287, -11.234], [-0.001, 5.287, -11.234], [-0.0, 2.781, -11.054], [4.01, 2.781, -11.054], [2.005, 9.989, -10.207], [6.015, 9.989, -10.207], [6.012, 5.82, -9.872], [2.002, 5.82, -9.872], [2.004, 2.168, -9.752], [6.014, 2.168, -9.752], [2.006, 7.996, -8.68], [6.016, 7.996, -8.68], [6.016, 11.996, -8.664], [2.006, 11.996, -8.665], [6.019, 4.031, -8.225], [2.009, 4.031, -8.225], [4.011, 8.025, -7.207], [0.001, 8.025, -7.207], [0.001, 12.006, -7.19], [4.011, 12.006, -7.19], [0.003, 4.016, -6.89], [4.013, 4.016, -6.89], [4.01, 1.936, -5.651], [4.01, 6.085, -5.645], [4.01, 10.014, -5.732], [8.02, 1.936, -5.651], [8.02, 6.085, -5.645], [8.02, 10.014, -5.731], [6.015, 10.024, -4.253], [6.015, 2.005, -4.253], [6.015, 6.015, -4.253], [2.005, 10.024, -4.253], [2.005, 2.005, -4.253], [2.005, 6.015, -4.253], [6.015, 0.0, -2.835], [6.015, 4.01, -2.835], [6.015, 8.019, -2.835], [2.005, 12.029, -2.835], [2.005, 4.01, -2.835], [2.005, 8.019, -2.835], [0.0, 8.019, -1.418], [0.0, 0.0, -1.418], [0.0, 4.01, -1.418], [4.01, 8.019, -1.418], [4.01, 0.0, -1.418], [4.01, 4.01, -1.418], [0.0, 10.024, 0.0], [0.0, 2.005, 0.0], [0.0, 6.015, 0.0], [4.01, 10.024, 0.0], [4.01, 2.005, 0.0], [4.01, 6.015, 0.0], [2.005, 6.015, 1.418], [2.005, 10.024, 1.418], [2.005, 2.005, 1.418], [6.015, 6.015, 1.418], [6.015, 10.024, 1.418], [6.015, 2.005, 1.418], [2.005, 8.019, 2.835], [2.005, 12.029, 2.835], [2.005, 4.01, 2.835], [6.015, 8.019, 2.835], [6.015, 12.029, 2.835], [6.015, 4.01, 2.835], [4.01, 4.01, 4.253], [4.01, 8.019, 4.253], [4.01, 0.0, 4.253], [8.019, 4.01, 4.253], [8.019, 8.019, 4.253], [8.019, 0.0, 4.253], [4.023, 5.992, 5.64], [4.029, 10.065, 5.67], [4.026, 1.983, 5.722], [8.004, 5.993, 5.639], [7.998, 10.065, 5.67], [8.0, 1.983, 5.722], [2.003, 5.957, 7.001], [2.003, 10.157, 7.035], [6.014, 5.975, 7.065], [2.003, 1.928, 7.13], [6.012, 10.087, 7.131], [6.012, 1.992, 7.222], [2.004, 8.069, 8.212], [6.013, 7.999, 8.403], [2.003, 3.959, 8.462], [6.013, 4.056, 8.619], [6.011, 12.016, 8.726], [2.001, 12.011, 8.708], [0.088, 7.994, 9.65], [3.918, 7.99, 9.651], [3.936, 4.083, 9.962], [0.068, 4.08, 9.962], [8.015, 11.967, 10.208], [4.008, 11.969, 10.207], [3.268, 6.158, 11.166], [0.732, 6.157, 11.166], [3.976, 9.688, 11.394], [0.033, 9.687, 11.397], [0.004, 2.16, 11.564], [4.004, 2.162, 11.565], [6.014, 6.718, 11.788], [6.013, 8.986, 12.812], [2.004, 9.085, 12.858], [6.013, 2.813, 12.948], [2.002, 2.802, 12.97], [2.003, 11.39, 13.367], [6.012, 11.325, 13.375], [2.001, 5.115, 13.391], [6.013, 5.077, 13.436], [3.925, 6.876, 13.69], [0.079, 6.879, 13.692], [4.025, 0.914, 13.868], [8.002, 0.914, 13.869], [7.987, 10.015, 14.757], [4.032, 10.014, 14.757], [3.988, 3.976, 14.827], [0.018, 3.975, 14.828], [2.004, 8.278, 15.134], [6.014, 8.27, 15.148], [6.016, 2.264, 15.269], [2.006, 2.24, 15.278], [6.019, 5.94, 15.656], [2.01, 5.904, 15.721], [2.008, 11.883, 15.742], [6.017, 11.91, 15.748], [4.012, 7.746, 16.616], [4.015, 1.737, 16.682], [0.005, 7.746, 16.618], [0.002, 1.736, 16.682], [4.024, 5.364, 17.048], [4.014, 11.355, 17.043], [-0.003, 5.364, 17.047], [0.004, 11.355, 17.043], [2.007, 9.622, 17.446], [2.008, 3.65, 17.503], [6.017, 9.63, 17.446], [6.018, 3.666, 17.493], [2.008, 6.66, 18.538], [2.007, 0.655, 18.552], [6.017, 6.662, 18.527], [6.017, 0.655, 18.551], [4.016, 8.345, 18.969], [4.017, 2.354, 19.004], [0.007, 8.346, 18.97], [0.006, 2.354, 19.004], [4.017, 4.745, 19.381], [4.016, 10.73, 19.356], [0.007, 4.745, 19.381], [0.008, 10.731, 19.356], [2.015, 8.882, 20.362], [2.014, 2.888, 20.377], [6.024, 8.881, 20.36], [6.024, 2.891, 20.375], [2.012, 5.279, 20.756], [2.012, 11.269, 20.72], [6.022, 5.282, 20.751], [6.021, 11.268, 20.72], [4.016, 6.98, 21.226], [4.017, 0.95, 21.199], [0.008, 6.98, 21.226], [0.007, 0.95, 21.199], [4.016, 3.985, 22.256], [4.016, 9.963, 22.234], [0.006, 3.985, 22.256], [0.007, 9.963, 22.234], [2.014, 8.285, 22.724], [2.013, 2.277, 22.704], [6.023, 8.284, 22.723], [6.023, 2.277, 22.702], [2.018, 5.901, 23.095], [2.018, 11.899, 23.032], [6.027, 5.9, 23.092], [6.027, 11.899, 23.032], [4.021, 7.756, 24.138], [4.02, 1.735, 24.054], [0.011, 7.756, 24.138], [0.01, 1.735, 24.054], [4.024, 5.35, 24.505], [4.024, 11.343, 24.449], [0.014, 5.35, 24.505], [0.014, 11.343, 24.449]]}, "structure_relaxed_in_r2scan": {"lattice_angstrom": [[8.019, 0.0, 0.0], [0.0, 12.029, 0.0], [-2.005, 3.092, 41.338]], "species": ["Nb", "Nb", "Nb", "Nb", "Nb", "Nb", "Nb", "Nb", "Si", "Si", "Si", "Si", "Pt", "Pt", "Pt", "Pt", "Pt", "Pt", "Pt", "Pt", "Si", "Si", "Si", "Si", "As", "As", "As", "As", "As", "As", "Ga", "Ga", "Ga", "Ga", "Ga", "Ga", "As", "As", "As", "As", "As", "As", "Ga", "Ga", "Ga", "Ga", "Ga", "Ga", "As", "As", "As", "As", "As", "As", "Ga", "Ga", "Ga", "Ga", "Ga", "Ga", "As", "As", "As", "As", "As", "As", "Ga", "Ga", "Ga", "Ga", "Ga", "Ga", "As", "As", "As", "As", "As", "As", "Ga", "Ga", "Ga", "Ga", "Ga", "Ga", "As", "As", "As", "As", "As", "As", "Ga", "Ga", "Ga", "Ga", "Ga", "Ga", "As", "As", "As", "As", "As", "As", "Ga", "Ga", "Ga", "Ga", "Ga", "Ga", "As", "As", "As", "As", "As", "As", "Ga", "Ga", "Ga", "Ga", "Ga", "Ga", "As", "As", "As", "As", "As", "As", "As", "Pt", "Pt", "Pt", "Pt", "Si", "Si", "Si", "Si", "Nb", "Nb", "Nb", "Nb", "Nb", "Nb", "Nb", "Nb", "Si", "Si", "Si", "Si", "Pt", "Pt", "Pt", "Pt", "Pt", "Pt", "Pt", "Pt", "Si", "Si", "Si", "Si", "Nb", "Nb", "Nb", "Nb", "Nb", "Nb", "Nb", "Nb", "Si", "Si", "Si", "Si", "Pt", "Pt", "Pt", "Pt", "Pt", "Pt", "Pt", "Pt", "Si", "Si", "Si", "Si", "Nb", "Nb", "Nb", "Nb", "Nb", "Nb", "Nb", "Nb", "Si", "Si", "Si", "Si", "Pt", "Pt", "Pt", "Pt", "Pt", "Pt", "Pt", "Pt", "Si", "Si", "Si", "Si"], "cartesian_positions_angstrom": [[0.004, 6.553, -16.446], [4.013, 6.553, -16.443], [4.013, 0.532, -16.456], [0.003, 0.532, -16.458], [0.003, 9.557, -15.473], [4.013, 9.558, -15.474], [0.003, 3.556, -15.372], [4.013, 3.557, -15.374], [6.017, 11.211, -14.779], [2.009, 11.211, -14.779], [2.008, 5.22, -14.678], [6.018, 5.22, -14.678], [2.008, 1.586, -14.466], [6.018, 1.586, -14.465], [2.008, 7.694, -14.454], [6.018, 7.694, -14.454], [0.003, 5.864, -13.602], [4.013, 5.864, -13.602], [0.003, 11.687, -13.6], [4.013, 11.687, -13.597], [4.013, 2.05, -13.252], [0.003, 2.049, -13.252], [4.013, 8.269, -13.22], [8.023, 8.269, -13.219], [4.012, 10.095, -11.644], [0.002, 10.096, -11.644], [4.011, 5.277, -11.231], [0.001, 5.276, -11.231], [0.001, 2.775, -11.032], [4.011, 2.775, -11.032], [2.007, 10.004, -10.204], [6.017, 10.004, -10.204], [6.016, 5.828, -9.88], [2.006, 5.828, -9.88], [2.006, 2.143, -9.75], [6.016, 2.143, -9.751], [2.006, 8.003, -8.688], [6.016, 8.003, -8.688], [6.016, 11.987, -8.647], [2.006, 11.987, -8.647], [6.016, 4.031, -8.238], [2.006, 4.031, -8.238], [4.011, 8.024, -7.214], [0.001, 8.024, -7.214], [0.001, 12.003, -7.18], [4.011, 12.003, -7.18], [0.001, 4.016, -6.901], [4.011, 4.016, -6.901], [4.01, 1.937, -5.651], [4.01, 6.088, -5.648], [4.01, 10.01, -5.724], [8.02, 1.937, -5.651], [8.02, 6.088, -5.648], [8.02, 10.01, -5.724], [6.015, 10.024, -4.253], [6.015, 2.005, -4.253], [6.015, 6.015, -4.253], [2.005, 10.024, -4.253], [2.005, 2.005, -4.253], [2.005, 6.015, -4.253], [6.015, 0.0, -2.835], [6.015, 4.01, -2.835], [6.015, 8.019, -2.835], [2.005, 12.029, -2.835], [2.005, 4.01, -2.835], [2.005, 8.019, -2.835], [0.0, 8.019, -1.418], [0.0, 0.0, -1.418], [0.0, 4.01, -1.418], [4.01, 8.019, -1.418], [4.01, 0.0, -1.418], [4.01, 4.01, -1.418], [0.0, 10.024, 0.0], [0.0, 2.005, 0.0], [0.0, 6.015, 0.0], [4.01, 10.024, 0.0], [4.01, 2.005, 0.0], [4.01, 6.015, 0.0], [2.005, 6.015, 1.418], [2.005, 10.024, 1.418], [2.005, 2.005, 1.418], [6.015, 6.015, 1.418], [6.015, 10.024, 1.418], [6.015, 2.005, 1.418], [2.005, 8.019, 2.835], [2.005, 12.029, 2.835], [2.005, 4.01, 2.835], [6.015, 8.019, 2.835], [6.015, 12.029, 2.835], [6.015, 4.01, 2.835], [4.01, 4.01, 4.253], [4.01, 8.019, 4.253], [4.01, 0.0, 4.253], [8.019, 4.01, 4.253], [8.019, 8.019, 4.253], [8.019, 0.0, 4.253], [4.019, 5.994, 5.638], [4.03, 10.059, 5.662], [4.027, 1.982, 5.714], [8.009, 5.994, 5.638], [7.998, 10.059, 5.662], [8.002, 1.982, 5.714], [2.005, 5.953, 7.004], [2.005, 10.163, 7.024], [6.014, 5.959, 7.045], [2.005, 1.91, 7.12], [6.014, 10.076, 7.12], [6.014, 1.965, 7.204], [2.004, 8.074, 8.203], [6.014, 7.982, 8.385], [2.004, 3.949, 8.444], [6.014, 4.032, 8.585], [6.014, 11.998, 8.71], [2.004, 12.002, 8.696], [0.083, 8.013, 9.646], [3.925, 8.012, 9.646], [3.948, 4.071, 9.938], [0.06, 4.07, 9.938], [8.018, 11.957, 10.209], [4.011, 11.957, 10.209], [3.26, 6.145, 11.099], [0.747, 6.145, 11.099], [3.982, 9.681, 11.401], [0.027, 9.681, 11.402], [0.008, 2.151, 11.524], [4.001, 2.152, 11.524], [6.014, 6.726, 11.834], [6.014, 9.01, 12.849], [2.005, 9.086, 12.907], [6.015, 2.813, 12.948], [2.005, 2.772, 12.996], [2.005, 11.388, 13.44], [6.014, 11.333, 13.426], [2.004, 5.072, 13.394], [6.014, 5.06, 13.451], [3.873, 6.88, 13.637], [0.136, 6.881, 13.638], [4.033, 0.934, 13.883], [7.996, 0.933, 13.883], [8.007, 10.041, 14.78], [4.022, 10.041, 14.781], [3.995, 3.995, 14.85], [0.014, 3.995, 14.85], [2.005, 8.297, 15.191], [6.015, 8.288, 15.16], [6.015, 2.261, 15.255], [2.005, 2.247, 15.295], [6.015, 5.977, 15.652], [2.006, 5.928, 15.736], [2.006, 11.928, 15.794], [6.016, 11.932, 15.792], [4.015, 7.752, 16.636], [4.018, 1.726, 16.684], [-0.003, 7.752, 16.636], [-0.006, 1.726, 16.684], [4.026, 5.397, 17.059], [4.01, 11.371, 17.085], [-0.014, 5.398, 17.059], [0.002, 11.371, 17.085], [2.006, 9.621, 17.489], [2.006, 3.641, 17.504], [6.016, 9.619, 17.468], [6.016, 3.658, 17.481], [2.006, 6.674, 18.564], [2.006, 0.662, 18.605], [6.015, 6.67, 18.567], [6.016, 0.657, 18.604], [4.011, 8.377, 18.976], [4.012, 2.384, 19.005], [0.003, 8.377, 18.976], [0.001, 2.384, 19.005], [4.01, 4.746, 19.378], [4.012, 10.737, 19.386], [0.003, 4.746, 19.378], [0.002, 10.737, 19.386], [2.007, 8.917, 20.392], [2.007, 2.925, 20.4], [6.017, 8.911, 20.388], [6.017, 2.918, 20.395], [2.007, 5.283, 20.783], [2.007, 11.271, 20.776], [6.017, 5.279, 20.786], [6.017, 11.269, 20.778], [4.012, 7.002, 21.213], [4.011, 0.979, 21.201], [0.004, 7.002, 21.213], [0.005, 0.979, 21.201], [4.013, 4.008, 22.321], [4.014, 9.996, 22.311], [0.002, 4.008, 22.321], [0.001, 9.996, 22.311], [2.008, 8.27, 22.711], [2.007, 2.255, 22.694], [6.017, 8.269, 22.708], [6.017, 2.256, 22.69], [2.008, 5.924, 23.115], [2.008, 11.919, 23.082], [6.018, 5.926, 23.116], [6.018, 11.922, 23.083], [4.013, 7.716, 24.16], [4.013, 1.693, 24.086], [0.003, 7.716, 24.16], [0.002, 1.693, 24.086], [4.013, 5.361, 24.587], [4.013, 11.356, 24.56], [0.003, 5.361, 24.587], [0.004, 11.356, 24.56]]}}, {"contact_face": "(011)", "contact_strains_percent": [-3.5, -7.0], "area_angstrom2": 96.5, "formula": "As48Ga49Nb25Pt33Si32", "electron_barrier_eV": 0.75, "hole_barrier_eV": 0.47, "interface_energy_J_per_m2": 1.35, "rough_electron_barriers_at_the_semiconductors_upper_and_lower_faces_from_the_field_in_its_middle_eV": [0.86, 0.65], "k_mesh": [4, 2, 1], "largest_force_eV_per_angstrom": 0.048, "relaxation_settled": true, "thickest_mixed_layer_angstrom": 0.0, "contact_atoms": 90, "contact_atoms_over_3.6_angstrom_from_the_semiconductors": 68, "structure_from_the_learned_potential": {"lattice_angstrom": [[8.019, 0.0, 0.0], [0.0, 12.029, 0.0], [-1.045, -1.586, 37.582]], "species": ["Nb", "Nb", "Nb", "Nb", "Nb", "Nb", "Nb", "Nb", "Pt", "Pt", "Pt", "Si", "Pt", "Si", "Si", "Si", "Si", "Si", "Pt", "Pt", "Si", "Pt", "Pt", "Si", "Nb", "As", "As", "As", "As", "As", "As", "Ga", "Ga", "Ga", "Ga", "Ga", "Ga", "As", "As", "As", "As", "As", "As", "Ga", "Ga", "Ga", "Ga", "Ga", "Ga", "As", "As", "As", "As", "As", "As", "Ga", "Ga", "Ga", "Ga", "Ga", "Ga", "As", "As", "As", "As", "As", "As", "Ga", "Ga", "Ga", "Ga", "Ga", "Ga", "As", "As", "As", "As", "As", "As", "Ga", "Ga", "Ga", "Ga", "Ga", "Ga", "As", "As", "As", "As", "As", "As", "Ga", "Ga", "Ga", "Ga", "Ga", "Ga", "As", "As", "As", "As", "As", "As", "Ga", "Ga", "Ga", "Ga", "Ga", "Ga", "As", "As", "As", "As", "As", "As", "Ga", "Ga", "Ga", "Ga", "Ga", "Ga", "Ga", "Pt", "Pt", "Pt", "Si", "Pt", "Pt", "Si", "Si", "Si", "Si", "Si", "Si", "Si", "Pt", "Pt", "Pt", "Pt", "Nb", "Nb", "Nb", "Nb", "Nb", "Nb", "Nb", "Nb", "Pt", "Pt", "Pt", "Pt", "Si", "Si", "Si", "Si", "Si", "Si", "Si", "Si", "Pt", "Pt", "Pt", "Pt", "Nb", "Nb", "Nb", "Nb", "Nb", "Nb", "Nb", "Nb", "Pt", "Pt", "Pt", "Pt", "Si", "Si", "Si", "Si", "Si", "Si", "Si", "Si", "Pt", "Pt", "Pt", "Pt"], "cartesian_positions_angstrom": [[0.541, 4.846, -16.076], [4.745, 8.116, -16.032], [0.743, 10.956, -15.923], [4.462, 2.049, -15.742], [3.764, 11.18, -15.681], [3.835, 5.068, -15.674], [7.897, 1.856, -15.549], [7.797, 7.8, -15.475], [2.328, 8.84, -14.716], [6.268, 10.136, -14.661], [2.162, 3.273, -14.326], [5.958, 6.142, -14.561], [6.054, 3.757, -14.294], [2.02, 6.398, -14.399], [6.044, 0.546, -14.333], [2.088, 0.807, -14.383], [0.44, 9.628, -13.653], [4.254, 9.571, -13.497], [8.051, 5.611, -13.485], [4.114, 7.146, -13.445], [0.099, 3.23, -13.202], [0.076, 11.979, -13.161], [4.052, 0.158, -13.08], [4.077, 3.764, -12.929], [6.681, 7.982, -12.802], [0.044, 1.766, -11.382], [3.99, 5.741, -11.445], [4.101, 1.953, -11.389], [7.953, 10.11, -11.368], [3.967, 10.415, -11.318], [7.967, 6.412, -11.182], [2.071, 1.976, -9.987], [6.062, 1.977, -9.949], [2.032, 6.006, -9.957], [5.931, 5.92, -9.943], [1.951, 10.006, -9.938], [5.922, 10.075, -9.878], [1.984, 3.982, -8.55], [2.019, -0.008, -8.521], [5.954, 7.997, -8.549], [2.045, 8.01, -8.524], [6.033, 3.96, -8.497], [6.048, 0.018, -8.467], [3.994, 3.997, -7.116], [8.005, 8.014, -7.144], [4.012, 0.001, -7.082], [0.013, 4.004, -7.085], [0.037, -0.003, -7.065], [4.013, 8.044, -7.056], [4.005, 2.007, -5.674], [4.008, 6.007, -5.684], [4.01, 10.038, -5.656], [8.025, 2.003, -5.663], [8.02, 6.023, -5.689], [8.022, 10.003, -5.684], [6.015, 10.024, -4.253], [6.015, 2.005, -4.253], [6.015, 6.015, -4.253], [2.005, 10.024, -4.253], [2.005, 2.005, -4.253], [2.005, 6.015, -4.253], [6.015, 0.0, -2.835], [6.015, 4.01, -2.835], [6.015, 8.019, -2.835], [2.005, 12.029, -2.835], [2.005, 4.01, -2.835], [2.005, 8.019, -2.835], [0.0, 8.019, -1.418], [0.0, 0.0, -1.418], [0.0, 4.01, -1.418], [4.01, 8.019, -1.418], [4.01, 0.0, -1.418], [4.01, 4.01, -1.418], [0.0, 10.024, 0.0], [0.0, 2.005, 0.0], [0.0, 6.015, 0.0], [4.01, 10.024, 0.0], [4.01, 2.005, 0.0], [4.01, 6.015, 0.0], [2.005, 6.015, 1.418], [2.005, 10.024, 1.418], [2.005, 2.005, 1.418], [6.015, 6.015, 1.418], [6.015, 10.024, 1.418], [6.015, 2.005, 1.418], [2.005, 8.019, 2.835], [2.005, 12.029, 2.835], [2.005, 4.01, 2.835], [6.015, 8.019, 2.835], [6.015, 12.029, 2.835], [6.015, 4.01, 2.835], [4.01, 4.01, 4.253], [4.01, 8.019, 4.253], [4.01, 0.0, 4.253], [8.019, 4.01, 4.253], [8.019, 8.019, 4.253], [8.019, 0.0, 4.253], [4.005, 5.999, 5.664], [4.026, 10.052, 5.684], [3.973, 2.002, 5.673], [8.041, 5.987, 5.704], [8.024, 10.037, 5.65], [7.994, 2.005, 5.669], [1.993, 10.11, 7.066], [5.998, 5.923, 7.076], [6.051, 10.078, 7.095], [5.981, 2.005, 7.083], [1.964, 1.995, 7.109], [2.043, 5.963, 7.139], [6.065, 7.983, 8.396], [2.104, 8.083, 8.415], [6.088, 0.047, 8.563], [5.883, 3.951, 8.586], [2.024, 3.948, 8.605], [1.903, 0.021, 8.599], [0.068, 8.115, 9.769], [4.013, 0.241, 9.811], [4.117, 8.133, 9.874], [7.948, 3.753, 9.858], [3.954, 3.408, 10.184], [7.99, 0.509, 10.229], [1.418, 6.38, 11.574], [5.288, 9.641, 11.594], [3.992, 1.46, 11.962], [-0.001, 2.413, 11.963], [7.56, 10.923, 12.019], [3.818, 7.228, 12.128], [7.958, 8.545, 12.125], [3.71, 4.826, 12.131], [3.606, 11.133, 12.179], [7.614, 4.76, 12.202], [6.014, 1.939, 13.081], [5.972, 7.811, 13.118], [1.989, 1.932, 13.117], [1.966, 8.139, 13.312], [1.626, 10.5, 13.262], [5.678, 5.467, 13.345], [1.696, 4.327, 13.399], [5.714, 11.608, 13.47], [4.133, 9.295, 14.328], [0.106, 6.566, 14.366], [0.12, 0.594, 14.383], [4.134, 3.24, 14.385], [3.232, 0.312, 14.708], [7.234, 9.556, 14.744], [7.249, 3.518, 14.72], [3.209, 6.28, 14.781], [1.7, 2.492, 15.703], [1.693, 8.48, 15.75], [5.71, 1.316, 15.701], [5.709, 7.344, 15.674], [1.37, 10.852, 15.773], [1.357, 4.844, 15.849], [5.377, 10.984, 15.858], [5.385, 4.971, 15.817], [3.73, 1.929, 16.876], [3.743, 7.963, 16.856], [7.737, 1.871, 16.87], [7.721, 7.865, 16.876], [7.422, 11.494, 17.025], [7.408, 5.456, 17.026], [3.393, 10.367, 16.999], [3.407, 4.328, 17.022], [5.864, 3.246, 17.964], [5.867, 9.287, 17.932], [1.836, 0.53, 17.929], [1.871, 6.541, 17.946], [0.982, 9.568, 18.387], [0.982, 3.509, 18.448], [4.998, 0.256, 18.419], [4.978, 6.272, 18.37], [3.424, 2.398, 19.371], [3.484, 8.482, 19.305], [7.407, 1.315, 19.348], [7.469, 7.377, 19.343], [3.153, 10.896, 19.468], [3.109, 4.84, 19.458], [7.101, 10.949, 19.498], [7.155, 4.986, 19.454], [5.371, 1.918, 20.69], [5.53, 7.972, 20.509], [1.413, 1.777, 20.616], [1.497, 7.85, 20.47], [1.145, 11.467, 20.583], [1.154, 5.47, 20.676], [5.152, 10.361, 20.724], [5.164, 4.354, 20.576]]}, "structure_relaxed_in_r2scan": {"lattice_angstrom": [[8.019, 0.0, 0.0], [0.0, 12.029, 0.0], [-1.087, -1.62, 37.576]], "species": ["Nb", "Nb", "Nb", "Nb", "Nb", "Nb", "Nb", "Nb", "Pt", "Pt", "Pt", "Si", "Pt", "Si", "Si", "Si", "Si", "Si", "Pt", "Pt", "Si", "Pt", "Pt", "Si", "Nb", "As", "As", "As", "As", "As", "As", "Ga", "Ga", "Ga", "Ga", "Ga", "Ga", "As", "As", "As", "As", "As", "As", "Ga", "Ga", "Ga", "Ga", "Ga", "Ga", "As", "As", "As", "As", "As", "As", "Ga", "Ga", "Ga", "Ga", "Ga", "Ga", "As", "As", "As", "As", "As", "As", "Ga", "Ga", "Ga", "Ga", "Ga", "Ga", "As", "As", "As", "As", "As", "As", "Ga", "Ga", "Ga", "Ga", "Ga", "Ga", "As", "As", "As", "As", "As", "As", "Ga", "Ga", "Ga", "Ga", "Ga", "Ga", "As", "As", "As", "As", "As", "As", "Ga", "Ga", "Ga", "Ga", "Ga", "Ga", "As", "As", "As", "As", "As", "As", "Ga", "Ga", "Ga", "Ga", "Ga", "Ga", "Ga", "Pt", "Pt", "Pt", "Si", "Pt", "Pt", "Si", "Si", "Si", "Si", "Si", "Si", "Si", "Pt", "Pt", "Pt", "Pt", "Nb", "Nb", "Nb", "Nb", "Nb", "Nb", "Nb", "Nb", "Pt", "Pt", "Pt", "Pt", "Si", "Si", "Si", "Si", "Si", "Si", "Si", "Si", "Pt", "Pt", "Pt", "Pt", "Nb", "Nb", "Nb", "Nb", "Nb", "Nb", "Nb", "Nb", "Pt", "Pt", "Pt", "Pt", "Si", "Si", "Si", "Si", "Si", "Si", "Si", "Si", "Pt", "Pt", "Pt", "Pt"], "cartesian_positions_angstrom": [[0.574, 4.846, -16.082], [4.777, 8.154, -15.974], [0.766, 10.977, -15.932], [4.503, 2.081, -15.71], [3.765, 11.232, -15.637], [3.828, 5.082, -15.648], [7.853, 1.896, -15.503], [7.807, 7.844, -15.478], [2.324, 8.858, -14.743], [6.286, 10.168, -14.627], [2.147, 3.301, -14.282], [5.975, 6.145, -14.544], [6.026, 3.8, -14.225], [2.028, 6.44, -14.415], [6.036, 0.548, -14.286], [2.06, 0.867, -14.359], [0.471, 9.661, -13.627], [4.232, 9.589, -13.497], [8.077, 5.65, -13.468], [4.118, 7.162, -13.435], [0.068, 3.301, -13.165], [0.065, 11.984, -13.17], [4.021, 0.134, -13.089], [4.066, 3.754, -12.894], [6.615, 8.015, -12.814], [0.034, 1.772, -11.403], [3.964, 5.74, -11.45], [4.087, 1.934, -11.39], [8.001, 10.121, -11.357], [3.981, 10.386, -11.31], [7.94, 6.45, -11.17], [2.053, 1.972, -10.008], [6.06, 1.965, -9.967], [2.012, 6.007, -9.969], [5.917, 5.912, -9.941], [1.979, 9.996, -9.923], [5.953, 10.038, -9.902], [1.972, 3.982, -8.563], [2.017, -0.004, -8.523], [5.947, 7.982, -8.538], [2.046, 7.999, -8.514], [6.025, 3.946, -8.505], [6.051, 0.002, -8.486], [3.988, 3.989, -7.129], [8.001, 8.006, -7.143], [4.016, -0.006, -7.094], [0.005, 3.994, -7.092], [0.032, -0.006, -7.072], [4.009, 8.036, -7.049], [4.005, 2.003, -5.679], [4.008, 5.995, -5.684], [4.01, 10.037, -5.656], [8.024, 2.0, -5.664], [8.019, 6.013, -5.69], [8.022, 10.0, -5.686], [6.015, 10.024, -4.253], [6.015, 2.005, -4.253], [6.015, 6.015, -4.253], [2.005, 10.024, -4.253], [2.005, 2.005, -4.253], [2.005, 6.015, -4.253], [6.015, 0.0, -2.835], [6.015, 4.01, -2.835], [6.015, 8.019, -2.835], [2.005, 12.029, -2.835], [2.005, 4.01, -2.835], [2.005, 8.019, -2.835], [0.0, 8.019, -1.418], [0.0, 0.0, -1.418], [0.0, 4.01, -1.418], [4.01, 8.019, -1.418], [4.01, 0.0, -1.418], [4.01, 4.01, -1.418], [0.0, 10.024, 0.0], [0.0, 2.005, 0.0], [0.0, 6.015, 0.0], [4.01, 10.024, 0.0], [4.01, 2.005, 0.0], [4.01, 6.015, 0.0], [2.005, 6.015, 1.418], [2.005, 10.024, 1.418], [2.005, 2.005, 1.418], [6.015, 6.015, 1.418], [6.015, 10.024, 1.418], [6.015, 2.005, 1.418], [2.005, 8.019, 2.835], [2.005, 12.029, 2.835], [2.005, 4.01, 2.835], [6.015, 8.019, 2.835], [6.015, 12.029, 2.835], [6.015, 4.01, 2.835], [4.01, 4.01, 4.253], [4.01, 8.019, 4.253], [4.01, 0.0, 4.253], [8.019, 4.01, 4.253], [8.019, 8.019, 4.253], [8.019, 0.0, 4.253], [4.017, 5.999, 5.659], [4.032, 10.052, 5.683], [3.986, 1.999, 5.674], [8.057, 5.988, 5.704], [8.031, 10.036, 5.647], [8.006, 2.01, 5.666], [2.001, 10.109, 7.066], [6.011, 5.917, 7.069], [6.059, 10.073, 7.092], [5.998, 1.998, 7.085], [1.977, 1.994, 7.111], [2.064, 5.969, 7.14], [6.083, 7.976, 8.387], [2.129, 8.088, 8.431], [6.117, 0.035, 8.567], [5.891, 3.954, 8.587], [2.068, 3.956, 8.611], [1.893, 0.02, 8.599], [0.082, 8.144, 9.754], [4.021, 0.258, 9.772], [4.146, 8.19, 9.869], [7.977, 3.695, 9.813], [3.981, 3.394, 10.192], [7.994, 0.496, 10.248], [1.416, 6.35, 11.587], [5.306, 9.668, 11.581], [4.024, 1.459, 11.928], [0.018, 2.425, 11.927], [7.54, 10.885, 12.069], [3.838, 7.252, 12.102], [7.962, 8.514, 12.11], [3.723, 4.866, 12.129], [3.612, 11.137, 12.154], [7.584, 4.75, 12.225], [6.04, 1.944, 13.05], [5.96, 7.847, 13.127], [2.019, 1.962, 13.087], [1.973, 8.164, 13.294], [1.654, 10.509, 13.216], [5.682, 5.509, 13.364], [1.704, 4.324, 13.364], [5.672, 11.637, 13.493], [4.112, 9.296, 14.355], [0.117, 6.571, 14.402], [0.134, 0.584, 14.363], [4.139, 3.232, 14.398], [3.193, 0.315, 14.679], [7.202, 9.574, 14.71], [7.226, 3.521, 14.694], [3.149, 6.282, 14.728], [1.674, 2.5, 15.71], [1.673, 8.488, 15.76], [5.691, 1.297, 15.7], [5.677, 7.33, 15.682], [1.34, 10.854, 15.777], [1.325, 4.836, 15.858], [5.362, 10.976, 15.874], [5.37, 4.966, 15.814], [3.714, 1.965, 16.868], [3.724, 7.99, 16.865], [7.719, 1.846, 16.86], [7.703, 7.853, 16.866], [7.401, 11.507, 17.018], [7.374, 5.477, 17.024], [3.363, 10.365, 16.977], [3.389, 4.345, 16.979], [5.857, 3.225, 17.985], [5.861, 9.259, 17.97], [1.839, 0.556, 17.978], [1.884, 6.556, 17.971], [0.93, 9.568, 18.356], [0.934, 3.522, 18.398], [4.944, 0.239, 18.385], [4.939, 6.265, 18.349], [3.403, 2.408, 19.391], [3.449, 8.494, 19.347], [7.37, 1.288, 19.34], [7.447, 7.338, 19.346], [3.116, 10.881, 19.474], [3.09, 4.806, 19.437], [7.06, 10.964, 19.503], [7.126, 4.975, 19.459], [5.352, 1.912, 20.671], [5.512, 7.975, 20.511], [1.394, 1.767, 20.581], [1.463, 7.847, 20.464], [1.109, 11.464, 20.59], [1.148, 5.464, 20.646], [5.116, 10.336, 20.715], [5.131, 4.354, 20.584]]}}], "notes_on_the_results": {"notes": ["in cell 1 the two interfaces together are rich in the semiconductor's anions, as the search could choose among a face's endings and add atoms; a real contact with fewer to draw on could have another barrier", "the search could add or remove atoms at the chemical potentials given, as if from a reservoir, and the interface energy includes what that gained; had the two crystals been their only source, with pure elements left over, the same cells would give 2.04 J/m², or less if those elements reacted in turn", "the calculated gap is 0.2 to 0.4 eV narrower than the measured one"]}, "run_times": ["structure search with the learned potential PET-MAD, 2 runs (187 to 207 atoms): 785 to 979 s each on 16 vCPUs (AMD EPYC, Intel Xeon).", "r²SCAN relaxation in our DFT code (207 atoms): 425 s on 60 vCPUs (Intel Xeon).", "r²SCAN single point in our DFT code (207 atoms): 972 s on 60 vCPUs (Intel Xeon).", "r²SCAN relaxation in our DFT code (187 atoms): 478 s on 16 vCPUs (AMD EPYC).", "r²SCAN single point in our DFT code (187 atoms): 145 s on 60 vCPUs (AMD EPYC)."]}